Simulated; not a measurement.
{"formula": "Cu3PSe3S", "space_group": "Cm", "property": "relaxed structure and formation energy", "method": {"name": "r²SCAN", "program": "dft", "known_error": "On compounds other than oxides and halides in our tests, it missed measured formation enthalpies by 0.06 eV per atom and volumes by 1.6% on average. Its competing phases and elements may have used any of our builds. Put on one zero, their energies agreed within 0.13 meV per atom in nine of ten, but about one magnetic run in fifty ended in another state."}, "notes": ["A learned potential took the relaxation's first steps, and DFT finished it. No distortion of lower symmetry was looked for, except any that an order of spins or orbitals brings, so the crystal may be unstable against one.", "The hull is built from a list of measured and predicted phases of these elements, in the same method. Most of those were relaxed by a learned potential and then loosely by DFT, which in a few left the potential's cell as it was.", "In our tests the cohesive energies of 22 transition metals missed by 0.4 eV per atom on average, and a compound carries its elements' errors in proportion.", "A label such as Cu1 counts that element's sites, in the structure's order.", "r²SCAN puts Cu's and Ag's filled d levels too high, so such a compound's gap is typically 0.6 to 1.1 eV too narrow, and can close."], "caution": "Some of these results are doubtful; see the notes after them.", "values": {"formation_energy_eV_per_atom": -0.238, "energy_above_hull_meV_per_atom": 11, "cohesive_energy_eV_per_atom": 3.44, "band_gap_eV": 0.43, "gap_is_direct": false, "least_direct_gap_eV": 0.52, "density_g_per_cm3": 5.21, "volume_Å3_per_atom": 19.56, "magnetic_order": "none", "dimensions_of_bonding": 3, "is_polar": true, "nearest_neighbours_Å": {"P–S": 2.12, "Cu–S": 2.25, "P–Se": 2.27}, "neighbours": {"Cu1": "1 S at 2.30 Å and 3 Se (2 at 2.43 and 1 at 2.45 Å) [CuSSe₃ tetrahedron, angles 105 to 117°]", "Cu2": "1 S at 2.25 Å and 3 Se at 2.39 Å [CuSSe₃ tetrahedron, angles 105 to 114°]", "P": "1 S at 2.12 Å and 3 Se (2 at 2.27 and 1 at 2.28 Å)", "Se1": "1 P at 2.28 Å and 3 Cu (2 at 2.39 and 1 at 2.45 Å)", "Se2": "1 P at 2.27 Å and 3 Cu (2 at 2.39 and 1 at 2.43 Å)", "S": "1 P at 2.12 Å and 3 Cu (2 at 2.25 and 1 at 2.30 Å)"}, "shortest_distances_of_other_pairs_Å": {"Cu–Cu": 3.62}, "lowest_mixture_of_other_formulas": [{"formula": "Cu3PSe4", "space_group": "Pmn2_1", "share_of_atoms": 0.75, "formation_energy_eV_per_atom": -0.206, "structure_is_from": "the Materials Project"}, {"formula": "Cu3PS4", "space_group": "Pmn2_1", "share_of_atoms": 0.25, "formation_energy_eV_per_atom": -0.372, "structure_is_from": "the Materials Project"}], "energy_above_that_mixture_meV_per_atom": 9}, "structure": {"cell": {"a": 7.631, "b": 7.695, "c": 6.525, "beta": 125.21}, "sites": [["Cu", "2a", 0, 0, 0], ["Cu", "4b", 0.0215, 0.2646, 0.5257], ["P", "2a", 0.5215, 0, 0.0083], ["Se", "2a", 0.1551, 0, 0.7593], ["Se", "4b", 0.1388, 0.2603, 0.2568], ["S", "2a", 0.6315, 0, 0.7748]], "relaxed_in": "r²SCAN", "before_relaxation": {"source": "a calculated one from the Open Quantum Materials Database", "space_group": "Cm", "cell": {"a": 7.697, "b": 7.761, "c": 6.586, "beta": 125.08}, "sites": [["Cu", "2a", 0, 0, 0], ["Cu", "4b", 0.022, 0.2632, 0.5237], ["P", "2a", 0.5231, 0, 0.0058], ["Se", "2a", 0.1549, 0, 0.7582], ["Se", "4b", 0.1402, 0.2593, 0.2561], ["S", "2a", 0.632, 0, 0.7713]]}}, "notes_on_the_results": {"notes": ["With a gap as narrow as this crystal's, r²SCAN can put the wrong valley lowest, as it does in Ge.", "Through its 3 Se and 1 S, each Cu shares corners with 8 Cu (Cu–S/Se–Cu 103 to 117°) and 4 P. Through its 3 Se and 1 S, P shares corners with 12 Cu.", "The formation energy is relative to fcc Cu, black P (measured enthalpies usually start from red P or else from white P, which lies higher), trigonal Se and orthorhombic S₈.", "The crystal lies 11 meV per atom above another structure of this formula, one from our own calculations in space group Pmn2_1. That structure has a formation energy of −0.249 eV per atom and 19.5 Å³ per atom, and is listed with 16 atoms in its primitive cell. On its own mesh of k-points, that structure's gap is 0.6 eV in r²SCAN (a full calculation, which looks between those k-points, may find it up to 1 eV narrower, or closed).", "No moments survive from a start with parallel spins.", "The band gap is indirect, from Γ to the zone-boundary point k = (0, 1, 0). The least direct gap lies at Γ. Here k is in the reciprocal axes of the conventional cell."]}, "run_times": {"relaxation_and_ground_state": ["The learned potential PET-MAD, first guess at the structure, which DFT may not use (8 atoms): 9 s on 4 vCPUs (Intel Xeon).", "r²SCAN single point, 3 runs (8 atoms): from 14 s (256 k-points) to 16 s (245 k-points) on 4 vCPUs, summing to 46 s.", "r²SCAN relaxation (8 atoms, 128 k-points, 5 steps): 29 s on 4 vCPUs (Intel Xeon 6975P-C).", "r²SCAN single point with band energies, 2 runs (8 atoms, 128 k-points): 32 s (bands at 10 k-points) and 46 s (bands at 227 k-points) on 4 vCPUs.", "Together these used 11 vCPU-minutes."]}}